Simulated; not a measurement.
{"formula": "Y6SbP2Te3", "space_group": "C2/m", "property": "plasma frequency and Fermi velocity", "method": {"name": "r²SCAN+rVV10", "program": "The DFT code and BoltzTraP2 26.3.1", "known_error": "In our tests on 28 metals, its plasma frequencies missed the measured ones by 13% in the median and were mostly too high, most of all in the magnets Fe and FeSn, at 1.7 and 2.6 times the measured."}, "notes": ["BoltzTraP2 interpolated the bands from 481 irreducible k-points. The sums over the Fermi surface are at 300 K, without spin–orbit coupling. The plasma frequency is Drude's, unscreened. All electrons are taken to have one mean free path λ, which isn't calculated. Correlations that make electrons heavier are left out."], "structure": {"cell": {"a": 18.611, "b": 4.186, "c": 8.576, "beta": 104.58}, "sites": [["Y", "4i", 0.1693, 0, 0.1194], ["Y", "4i", 0.1769, 0, 0.564], ["Y", "4i", 0.4846, 0, 0.7461], ["Sb", "2a", 0, 0, 0], ["P", "4i", 0.331, 0, 0.6622], ["Te", "2c", 0, 0, 0.5], ["Te", "4i", 0.338, 0, 0.1662]], "relaxed_in": "r²SCAN+rVV10", "starting_structure": "a calculated one from the Alexandria database"}, "values": {"plasma_frequency_eV": 2.51, "rms_fermi_velocity_1e5_m_per_s": 4.81, "resistivity_times_mean_free_path_1e-16_ohm_m2": 40.0, "lowest_plasma_frequency_eV": 2.06, "highest_plasma_frequency_eV": 3.03, "resistivity_times_mean_free_path_along_best_axis_1e-16_ohm_m2": 26.9, "resistivity_times_mean_free_path_along_worst_axis_1e-16_ohm_m2": 61.3}, "ground_state": {"method": "r²SCAN+rVV10", "program": "dft", "energy_above_hull_meV_per_atom": 19, "magnetic_order": "none"}, "notes_on_the_results": {"notes": ["The plasma frequency is 3.03 eV along b, 2.34 at 10° from [101] and 2.06 at 22° from c, with a root mean square of 2.51. On their own k-mesh, these sums have 0.28 states per eV and atom at the Fermi level.", "The resistivity times λ is 26.9 × 10⁻¹⁶ Ω m² along b, 46.4 at 18° from the normal to the bc plane and 61.3 at 18° from c, with a harmonic mean of 40.0."]}, "run_times": {"this_property": ["r²SCAN+rVV10 single point with band energies, 5 runs (12 atoms, 160 k-points): from 12 s (bands at 80 k-points) to 26 s (bands at 320 k-points) on 16 vCPUs (AMD EPYC), summing to 1.8 min.", "BoltzTraP2, band interpolation and Boltzmann transport, 3 runs (12 atoms, 4 bands): from 4 s (80 irreducible k-points) to 4 s (481 irreducible k-points) on 4 vCPUs (AMD EPYC), summing to 12 s.", "Together these used 30 vCPU-minutes."]}}